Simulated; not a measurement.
{"formula": "CaAu2Ga", "space_group": "P6_3/mmc", "property": "Bader charges", "method": {"name": "r²SCAN, with Bader's analysis of the density", "program": "our DFT code", "known_error": "In our tests on over 100 crystals, our DFT code's and VASP's mean charges of an element differed by 0.01 e in the median, and by about 0.3 e at most, in perchlorates, where our DFT code's match a calculation with all the electrons."}, "notes": ["A Bader charge is not an oxidation state: in a salt it's usually smaller, and in an alloy it also counts how the atoms share the space.", "Our own script averages the atoms' charges, and gives any maximum of the density on a bond between two like atoms of a non-metal or metalloid to those atoms.", "Electrons between the atoms, as in an electride, count as an atom's unless the density has a maximum there.", "The values leave out spin–orbit coupling."], "caution": "The crystal's structure or ground state is in some doubt; see the notes after the results.", "values": {"mean_charges_e": {"Ca": 1.45, "Au": -0.93, "Ga": 0.4}, "mean_basin_volumes_Å3": {"Ca": 13.1, "Au": 25.8, "Ga": 17.5}}, "structure": {"cell": {"a": 4.515, "c": 9.311}, "sites": [["Ca", "2c", "1/3", "2/3", 0.25], ["Au", "4f", "1/3", "2/3", 0.5819], ["Ga", "2a", 0, 0, 0]], "relaxed_in": "r²SCAN", "starting_structure": "a calculated one from the Alexandria database"}, "ground_state": {"method": "r²SCAN", "program": "our DFT code", "energy_above_hull_meV_per_atom": 45, "magnetic_order": "none"}, "notes_on_the_results": {"notes": ["The remaining notes are on the crystal's structure and ground state.", "The crystal lies 45 meV per atom above another structure of this formula, one from OQMD in space group Pnma."]}, "run_times": {"this_property": ["Our DFT code, r²SCAN single point with Bader charges (8 atoms, 726 k-points): 33 s on 4 vCPUs (Intel Xeon)."]}}